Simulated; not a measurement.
{"formula": "SmBiW2O9", "space_group": "Pnma", "property": "relaxed structure and ground state", "method": {"name": "r²SCAN", "program": "our DFT code", "spin_orbit_shift_from": {"band gap": "r²SCAN+SOC in VASP"}, "in_general": "The crystal is relaxed with density functional theory in our DFT code, a plane-wave PAW code, using r²SCAN, a meta-GGA functional, with spin. DFT starts from a learned potential's guess (PET-MAD or PET-OMat) where that lies near the starting structure, and from the starting structure too where the guess goes far. A few collinear magnetic orders are tried wherever a moment survives, and the relaxation keeps the starting symmetry unless such an order lowers it. All this is at 0 K, for perfectly ordered crystals, without zero-point energy, spin–orbit coupling, a Hubbard U or long-range dispersion forces.", "caveats": ["Sm's empty 4f level may really lie below the conduction band, and narrow the gap.", "The edges weren't searched for, so the gap with spin–orbit coupling may be narrower.", "Holding 4f in the core leaves false steps in formation energy. Beyond La's own error against measurement, our sesquioxides in plain r²SCAN are bound too weakly by 0.4 eV for each Pr, 0.25 for Nd and 0.1 for Sm, and too strongly by up to 0.1 for Tb to Er and 0.2 for Tm.", "The steps are smaller in alloys. The energy above competing phases mostly cancels these steps. A frozen 4f shell overstates the lanthanides' contraction. In our r²SCAN tests against measured cells, insulators' volumes were typically 2% too large with Pr or Nd and 1 to 2% too small with Dy to Tm, against 0.5% too large with Y, La or Lu.", "Our PAW files hold the 4f electrons of Sm in the core, as those of a trivalent ion, so its 4f moments and levels are left out unless a method treats that shell by name."]}, "notes": ["Sm is calculated as trivalent, with its 4f electrons held in the core, so their moment and levels are left out. Its PAW file is pslibrary's, regenerated by Quantum ESPRESSO 7.5's atomic code with an added f projector that was set by agreement with VASP.", "Holding 4f in the core leaves false steps in formation energy. Beyond La's own error against measurement, our sesquioxides in plain r²SCAN are bound too weakly by 0.4 eV for each Pr, 0.25 for Nd and 0.1 for Sm, and too strongly by up to 0.1 for Tb to Er and 0.2 for Tm. Gd's and Lu's, with 4f in the valence, are 0.15 and 0.2 too weak on that scale. The steps are smaller in alloys. The energy above competing phases mostly cancels these steps. A frozen 4f shell overstates the lanthanides' contraction. In our r²SCAN tests against measured cells, insulators' volumes were typically 2% too large with Pr or Nd and 1 to 2% too small with Dy to Tm, against 0.5% too large with Y, La or Lu. Sm's empty 4f level may really lie below the conduction band, and narrow the gap."], "structure": {"cell": {"a": 32.444, "b": 5.67, "c": 4.005}, "sites": [["Sm", "4c", 0.167, 0.25, 0.2313], ["Bi", "4c", 0.0273, 0.25, 0.8032], ["W", "4c", 0.2938, 0.25, 0.2962], ["W", "4c", 0.422, 0.25, 0.7955], ["O", "4c", 0.24, 0.25, 0.2226], ["O", "4c", 0.2978, 0.25, 0.7402], ["O", "4c", 0.4277, 0.25, 0.2397], ["O", "8d", 0.0284, 0.5228, 0.2332], ["O", "8d", 0.1114, 0.5041, 0.2325], ["O", "8d", 0.1789, 0.0237, 0.7271]], "relaxed_in": "r²SCAN", "starting_structure": "a measured one from the Crystallography Open Database", "before_relaxation": {"space_group": "Pnma", "cell": {"a": 32.38, "b": 5.664, "c": 3.996}, "sites": [["Sm", "4c", 0.1665, 0.25, 0.236], ["Bi", "4c", 0.0275, 0.25, 0.7956], ["W", "4c", 0.294, 0.25, 0.3001], ["W", "4c", 0.4223, 0.25, 0.7982], ["O", "4c", 0.241, 0.25, 0.225], ["O", "4c", 0.2981, 0.25, 0.74], ["O", "4c", 0.4281, 0.25, 0.238], ["O", "8d", 0.028, 0.5203, 0.2371], ["O", "8d", 0.111, 0.5039, 0.24], ["O", "8d", 0.1787, 0.024, 0.733]]}}, "values": {"volume_Å3_per_atom": 14.17, "density_g_per_cm3": 7.85, "band_gap_eV": 3.5, "least_direct_gap_eV": 3.67, "band_gap_with_spin_orbit_eV": 3.34, "magnetic_order_without_4f_moments": "none"}, "measured": ["Measured at an unlisted temperature: a = 32.380 Å, b = 5.664 Å and c = 3.996 Å (Li et al., Dalton Transactions, 2011; COD 7016237). The relaxed volume is 0.5% larger. In the measured cell, the relaxed fractional coordinates put every atom within 0.04 Å of its measured place."], "notes_on_the_results": {"notes": ["Relaxed SmBiW₂O₉: space group Pnma, 52 atoms in the primitive cell, 14.17 Å³ per atom, 7.85 g/cm³", "Neighbours: Sm has 7 O at 2.31 to 2.42 Å [2 more O at 3.06 Å]. Bi has 6 O (2 at 2.22, 2 at 2.32 and 2 at 2.76 Å) [2 more O at 3.20 Å]. W1 has 5 O (4 at 1.77 to 1.81 and 1 at 2.23 Å) [WO₅ trigonal bipyramid]. W2 has 6 O (3 at 1.78 to 1.79 and 3 at 2.08 to 2.23 Å) [WO₆ octahedron, uneven bonds, angles 77 to 103°]. O1 and O5 have 1 W at 1.77 to 1.78 Å and 1 Sm at 2.31 to 2.37 Å. O2 and O3 have 2 W (1 at 1.78 to 1.79 and 1 at 2.23 Å) (169 to 173° apart). O4 has 1 W at 2.08 Å and 3 Bi (1 at 2.22, 1 at 2.32 and 1 at 2.76 Å). O6 has 1 W at 1.81 Å and 2 Sm at 2.40 and 2.42 Å. The shortest Bi–W distance is 3.44 Å, Sm–W 3.56 Å and Bi–Bi 3.70 Å.", "DFT ends in this structure both from the starting structure and from a learned potential's guess.", "Formation energy: −2.504 eV per atom, from rhombohedral Sm (space group R-3m), rhombohedral Bi (space group R-3m), bcc W (space group Im-3m) and O₂ molecules.", "Magnetism: no moments survive from a start with parallel spins. Sm's 4f moment is left out, since its 4f electrons are held in the core.", "Band gap (r²SCAN): 3.50 eV, indirect, from a point near k = (0.35, 0.35, 0.5) to Γ. The least direct gap is 3.67 eV, at a point near k = (0, 0, 0.44). Here k is in the reciprocal axes of the conventional cell.", "Band gap in VASP's r²SCAN, with spin–orbit coupling: 3.34 eV, against 3.50 eV without it. The edges weren't searched for, so the gap with it may be narrower. The same change would take the gap in our DFT code's r²SCAN to 3.34 eV, and its least direct gap to 3.46.", "In VASP's r²SCAN the coupling raises the formation energy by 0.049 eV per atom, which would take the value in our DFT code's r²SCAN to −2.455."]}, "run_times": {"this_calculation": ["The learned potential PET-OMat, first guess at the structure, which DFT may not use (52 atoms): 18 s on 4 vCPUs (AMD EPYC).", "Our DFT code, r²SCAN single point, 3 runs (52 atoms): from 19 s (20 k-points, spin-polarised) to 25 s (56 k-points) on 16 vCPUs, summing to 67 s.", "Our DFT code, r²SCAN relaxation, 2 runs (52 atoms): 25 s (20 k-points, 8 steps) and 30 s (18 k-points, 7 steps) on 16 vCPUs.", "Our DFT code, r²SCAN single point with band energies, 3 runs (52 atoms, 20 k-points): from 21 s (bands at 14 k-points) to 34 s (bands at 42 k-points) on 16 vCPUs (Intel Xeon), summing to 83 s."]}}